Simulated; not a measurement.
{"formula": "La2CuO4", "space_group": "I4/mmm", "property": "vacancy", "of": {"defect": "O vacancy", "charge": 0}, "method": {"name": "r²SCAN supercell, relaxed in a fixed cell", "program": "dft", "known_error": "In 25 pure metals the vacancy's energy was 0.3 eV from the measured one on average and up to 1.1 eV off, and O's in twelve oxides 0.8 eV and up to 1.9; no alloy or metallic compound was checked, and of magnetic compounds only two oxides, whose O vacancies were 0.3 and 0.9 eV too high."}, "notes": ["Only the neutral defect was calculated, though in a crystal with a gap a charged one may cost less.", "An element's sites are numbered in the order in which the structure lists them.", "The remaining notes are on the crystal's structure and ground state.", "r²SCAN can choose the wrong magnetic order, or give one to a crystal that really has none."], "caution": "The crystal's structure or ground state is in some doubt; see the notes after the results.", "values": {"formation_energy_with_its_atom_put_in_its_element_eV": null, "element_as": null, "change_of_net_moment_muB": null}, "structure": {"cell": {"a": 3.991, "c": 12.625}, "sites": [["La", "4e", 0, 0, 0.3515], ["Cu", "2a", 0, 0, 0], ["O", "4c", 0, 0.5, 0], ["O", "4d", 0, 0.5, 0.25]], "relaxed_in": "r²SCAN", "starting_structure": "a calculated one from the Materials Project"}, "ground_state": {"method": "r²SCAN", "program": "dft", "energy_above_hull_meV_per_atom": 0, "magnetic_order": "antiferromagnetic"}, "notes_on_the_results": {"notes": ["Its energy isn't settled. The electrons or holes that it frees crowd the bands of so small a supercell, which can make its energy far too high. In a supercell of 84 atoms that repeats every 11.3 Å, the calculation gave 0.07 eV for the vacancy on O2, against O₂ molecules. That is after 1.45 eV was taken off, by an estimate, for electrons or holes that crowd the bands. A lone vacancy's energy in this crystal may be very different, so nothing here counts as a value. A learned potential (PET-OMat) gave DFT its first guess.", "The remaining notes are on the crystal's structure and ground state.", "Without a U, the gap in r²SCAN of a compound with moments on an open d shell can be several times too narrow."]}, "run_times": {"this_property": ["The learned potential PET-OMat, relaxations of a supercell with a vacancy (83 atoms, 2 defect positions): 35 s on 16 vCPUs (Intel Xeon).", "r²SCAN relaxation in a fixed cell, 4 runs (2×2×2 k-mesh, spin-polarised): from 5.7 min (84 atoms, 3 steps) to 15 min (83 atoms, 5 steps) on 16 vCPUs, summing to 43 min.", "r²SCAN single point, 8 runs (spin-polarised): from 14 s (14 atoms, 270 k-points) to 9.5 min (83 atoms, 45 k-points) on 16 vCPUs, summing to 25 min.", "r²SCAN single point (14 atoms, 48 k-points, spin-polarised): 21 s on 4 vCPUs (AMD EPYC).", "Together these used 18 vCPU-hours.", "Its runs, timed or not, include those on the perfect crystal, but not any shared ones behind its element's energy."]}}